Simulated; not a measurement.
{"series": "Core levels after adsorption of water and the alcohols, ROH, on α-cristobalite SiO₂(101) with 2.4 OSiMe₃ and 2.4 OH per nm²", "what_changes": "the group R", "about": "These values are gathered from the members' own records, and the series may have further members that aren't given here. A pair of members is compared in the methods that have both. The methods disagree on it if two put it in opposite orders, each by more than any stated margin, and it's otherwise too close to tell if one is within that margin. Signs are counted likewise. A percentage is null where the mean size is within the margin. Agreement between methods doesn't show that they're right.", "quantities": [{"quantity": "O 1s binding energy from the clean face's vacuum level, in eV", "methods_and_checks": ["Plane-wave PAW DFT in VASP 6.6.1, as the difference of total energies with and without a core hole, corrected on a surface for the hole's periodic images. Each functional takes the same structure, which r²SCAN+rVV10 in our DFT code relaxed, mostly from a learned potential's proposal. Each element's binding energies are tied to one measured line, so the functionals' agreement on their size shows little, and it's their changes between members that test them. The runs have a frozen core, and on our test molecules r²SCAN's 2p shifts of Al, Si, P and S were on average 6 to 7% larger than all-electron PySCF's, by up to 0.6 eV, and some metals' were off by as large a share or more. A small shift whose initial- and final-state parts nearly cancel can be off by a larger one. A member with unlike atoms of an element gives the sort that its note names. Unless the quantity names an element, that atom can be of another element from one member to the next, as the one that binds comes first. Outside metals each face has its own zero, its vacuum level, so a change of binding energy between faces includes that of their potentials, and spectra wouldn't show it as it stands. Members can differ in their site and coverage, and their own records have the known errors."], "members": [{"member": "H2O", "note": "1s of O in H2O (which has no bond to the surface), bonded to 2 H; its sort is unchecked against measurements", "r²SCAN": 537.71, "HSE06": 537.69, "PBEsol": 537.63}, {"member": "MeOH", "note": "1s of O in MeOH (which has no bond to the surface), bonded to H and C; its sort is unchecked against measurements", "r²SCAN": 537.82, "HSE06": 537.8, "PBEsol": 537.83}, {"member": "EtOH", "note": "1s of O in EtOH (which has no bond to the surface), bonded to H and C; its sort is unchecked against measurements", "r²SCAN": 537.55, "HSE06": 537.52, "PBEsol": 537.57}, {"member": "iPrOH", "note": "1s of O in iPrOH (which has no bond to the surface), bonded to H and C; its sort is unchecked against measurements", "r²SCAN": 537.47, "HSE06": 537.45, "PBEsol": 537.49}, {"member": "BuOH", "note": "1s of O in BuOH (which has no bond to the surface), bonded to H and C; its sort is unchecked against measurements", "r²SCAN": 537.46, "HSE06": 537.44, "PBEsol": 537.49}], "agreement": {"margin": 0.1, "all methods": {"on_each_member's_sign": {"agree": 5, "disagree": 0}, "on_each_pair's_order": {"agree": 6, "disagree": 0, "too_close_to_tell": 4}}, "HSE06 against r²SCAN": {"on_each_member's_sign": {"agree": 5, "disagree": 0}, "on_each_pair's_order": {"agree": 7, "disagree": 0, "too_close_to_tell": 3}, "mean_difference": -0.022, "mean_absolute_difference_as_percent_of_the_mean_size": 0.0, "mean_absolute_difference_in_changes_between_members_as_percent_of_their_mean_size": 2.1}, "PBEsol against r²SCAN": {"on_each_member's_sign": {"agree": 5, "disagree": 0}, "on_each_pair's_order": {"agree": 6, "disagree": 0, "too_close_to_tell": 4}, "mean_difference": 0.0, "mean_absolute_difference_as_percent_of_the_mean_size": 0.0, "mean_absolute_difference_in_changes_between_members_as_percent_of_their_mean_size": 24.0}}}, {"quantity": "shift of the named atom's line from the free molecule's, in eV", "methods_and_checks": ["Plane-wave PAW DFT in VASP 6.6.1, as the difference of total energies with and without a core hole, corrected on a surface for the hole's periodic images. Each functional takes the same structure, which r²SCAN+rVV10 in our DFT code relaxed, mostly from a learned potential's proposal. Each element's binding energies are tied to one measured line, so the functionals' agreement on their size shows little, and it's their changes between members that test them. The runs have a frozen core, and on our test molecules r²SCAN's 2p shifts of Al, Si, P and S were on average 6 to 7% larger than all-electron PySCF's, by up to 0.6 eV, and some metals' were off by as large a share or more. A small shift whose initial- and final-state parts nearly cancel can be off by a larger one. A member with unlike atoms of an element gives the sort that its note names. Unless the quantity names an element, that atom can be of another element from one member to the next, as the one that binds comes first. Outside metals each face has its own zero, its vacuum level, so a change of binding energy between faces includes that of their potentials, and spectra wouldn't show it as it stands. Members can differ in their site and coverage, and their own records have the known errors."], "members": [{"member": "H2O", "note": "1s of O in H2O (which has no bond to the surface), bonded to 2 H; counted from free H2O's O bonded to 2 H; its sort is unchecked against measurements", "r²SCAN": -2.19, "HSE06": -2.21, "PBEsol": -2.27}, {"member": "MeOH", "note": "1s of O in MeOH (which has no bond to the surface), bonded to H and C; counted from free MeOH's O bonded to H and C; its sort is unchecked against measurements", "r²SCAN": -1.28, "HSE06": -1.3, "PBEsol": -1.35}, {"member": "EtOH", "note": "1s of O in EtOH (which has no bond to the surface), bonded to H and C; counted from free EtOH's O bonded to H and C; its sort is unchecked against measurements", "r²SCAN": -1.22, "HSE06": -1.24, "PBEsol": -1.26}, {"member": "iPrOH", "note": "1s of O in iPrOH (which has no bond to the surface), bonded to H and C; counted from free iPrOH's O bonded to H and C; its sort is unchecked against measurements", "r²SCAN": -1.03, "HSE06": -1.05, "PBEsol": -1.08}, {"member": "BuOH", "note": "1s of O in BuOH (which has no bond to the surface), bonded to H and C; counted from free BuOH's O bonded to H and C; its sort is unchecked against measurements", "r²SCAN": -1.18, "HSE06": -1.19, "PBEsol": -1.22}], "agreement": {"margin": 0.1, "all methods": {"on_each_member's_sign": {"agree": 5, "disagree": 0}, "on_each_pair's_order": {"agree": 7, "disagree": 0, "too_close_to_tell": 3}}, "HSE06 against r²SCAN": {"on_each_member's_sign": {"agree": 5, "disagree": 0}, "on_each_pair's_order": {"agree": 7, "disagree": 0, "too_close_to_tell": 3}, "mean_difference": -0.018, "mean_absolute_difference_as_percent_of_the_mean_size": 1.3, "mean_absolute_difference_in_changes_between_members_as_percent_of_their_mean_size": 0.8}, "PBEsol against r²SCAN": {"on_each_member's_sign": {"agree": 5, "disagree": 0}, "on_each_pair's_order": {"agree": 7, "disagree": 0, "too_close_to_tell": 3}, "mean_difference": -0.056, "mean_absolute_difference_as_percent_of_the_mean_size": 4.1, "mean_absolute_difference_in_changes_between_members_as_percent_of_their_mean_size": 4.5}}}, {"quantity": "C 1s binding energy from the clean face's vacuum level, in eV", "methods_and_checks": ["Plane-wave PAW DFT in VASP 6.6.1, as the difference of total energies with and without a core hole, corrected on a surface for the hole's periodic images. Each functional takes the same structure, which r²SCAN+rVV10 in our DFT code relaxed, mostly from a learned potential's proposal. Each element's binding energies are tied to one measured line, so the functionals' agreement on their size shows little, and it's their changes between members that test them. The runs have a frozen core, and on our test molecules r²SCAN's 2p shifts of Al, Si, P and S were on average 6 to 7% larger than all-electron PySCF's, by up to 0.6 eV, and some metals' were off by as large a share or more. A small shift whose initial- and final-state parts nearly cancel can be off by a larger one. A member with unlike atoms of an element gives the sort that its note names. Unless the quantity names an element, that atom can be of another element from one member to the next, as the one that binds comes first. Outside metals each face has its own zero, its vacuum level, so a change of binding energy between faces includes that of their potentials, and spectra wouldn't show it as it stands. Members can differ in their site and coverage, and their own records have the known errors."], "members": [{"member": "MeOH", "note": "1s of C in MeOH (which has no bond to the surface), bonded to 3 H and O; its sort is unchecked against measurements", "r²SCAN": 291.25, "HSE06": 291.27, "PBEsol": 291.16}, {"member": "EtOH", "note": "1s of C in EtOH (which has no bond to the surface), bonded to 2 H, O and C; its sort is unchecked against measurements", "r²SCAN": 291.24, "HSE06": 291.27, "PBEsol": 291.19}, {"member": "iPrOH", "note": "1s of C in iPrOH (which has no bond to the surface), bonded to H, O and 2 C; its sort is unchecked against measurements", "r²SCAN": 291.34, "HSE06": 291.38, "PBEsol": 291.33}, {"member": "BuOH", "note": "1s of C in BuOH (which has no bond to the surface), bonded to 2 H, O and C; its sort is unchecked against measurements", "r²SCAN": 291.01, "HSE06": 291.04, "PBEsol": 290.96}], "agreement": {"margin": 0.1, "all methods": {"on_each_member's_sign": {"agree": 4, "disagree": 0}, "on_each_pair's_order": {"agree": 3, "disagree": 0, "too_close_to_tell": 3}}, "HSE06 against r²SCAN": {"on_each_member's_sign": {"agree": 4, "disagree": 0}, "on_each_pair's_order": {"agree": 3, "disagree": 0, "too_close_to_tell": 3}, "mean_difference": 0.03, "mean_absolute_difference_as_percent_of_the_mean_size": 0.0, "mean_absolute_difference_in_changes_between_members_as_percent_of_their_mean_size": 6.0}, "PBEsol against r²SCAN": {"on_each_member's_sign": {"agree": 4, "disagree": 0}, "on_each_pair's_order": {"agree": 3, "disagree": 0, "too_close_to_tell": 3}, "mean_difference": -0.05, "mean_absolute_difference_as_percent_of_the_mean_size": 0.0, "mean_absolute_difference_in_changes_between_members_as_percent_of_their_mean_size": 24.0}}}]}